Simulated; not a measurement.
{"material": "amorphous La₆₆Hf₂₂Ba₁₂ oxide", "family": "amorphous high-κ oxides", "design": {"base": "La", "second": "Hf", "second_percent": 22, "third": "Ba", "third_percent": 12, "fourth": null, "fourth_percent": 0, "nitrogen": 0}, "nominal_atomic_percent": {"Ba": 4.71, "Hf": 8.63, "La": 25.88, "O": 60.78}, "method": "The learned potential PET-MAD-S 1.6 cooled 6 melts of about 100 atoms (starting temperature 4300 to 4500 K) at 95 to 99 K/ps, with its pressure corrected to DFT's, to 45% of their starting temperature, and then to 300 K in a few ps. r²SCAN+rVV10 then relaxed each glass's atoms and volume at 0 K. Springs kept the hot anions from pairing. So fast a quench leaves more disorder than a real glass has, and the composition may really crystallise or unmix. VASP then calculated the cells in r²SCAN+rVV10 at one k-point, without spin. A cell counts as relaxed if no force is over 0.15 eV/Å. A learned potential proposes how the ions follow a strain or a field, and directions in which it slides are pinned. That can leave one cell's modulus a fifth too high. The moduli are Voigt's averages, an upper bound. Neighbours are counted within 1.32 times the cation's usual distance to its three nearest anions, and their means are over the cations. The mean bond length averages each kind of bond's median. The formation energy is from the elements' crystals and molecules, whose runs had their own cutoff and k-meshes, with no correction. The electrons' responses are plain r²SCAN's. The spectrum is of independent electrons on a finer mesh, with the empty bands raised by HSE06's shift. Tauc's line is fitted where α is 30,000 to 200,000 per cm, and no gap is given where it ends well below the cells' lowest transitions. The index is at 633 nm, from ε∞ in a finite field, with that spectrum's dispersion.", "check_against_measurements": {"summary": "Against measurements on dense films and bulk glasses of oxides and oxynitrides, this method's mean error, and its root-mean-square error in a change, were: density 1% low and 5% (45 cases); Young's modulus 18% low and 21% (29 cases); index 1% high and 3% (34 cases); dielectric constant κ 3% low and 37% (76 cases); Tauc gap 13% low and 23% (31 cases, and 1 with no value). Over amorphous materials of all sorts, they were 1% high and 2% for 50 bond lengths, and 1% high and 13% for 53 coordination numbers. No formation energy or thermal conductivity was compared.", "properties": {"density": {"bar": "met", "least_change_taken_as_resolved": "12%"}, "Young's modulus": {"bar": "missed, with an error in a change of 21% (23% among films), against a bar of 11% and 64% for predicting no change", "least_change_taken_as_resolved": "26%"}, "refractive index": {"bar": "missed, with an error in a change of 4.1% among films, against a bar of 3.5% and 19% for predicting no change", "least_change_taken_as_resolved": "7%"}, "dielectric constant κ": {"bar": "missed, with an error in a change of 37% (45% among films), against a bar of 15% and 90% for predicting no change", "least_change_taken_as_resolved": "57%"}, "Tauc gap": {"bar": "missed, with an error in a change of 23%, against a bar of 9% and 39% for predicting no change", "least_change_taken_as_resolved": "26%"}, "mean bond length": {"bar": "missed, with an error in a change of 2.7% among films, against a bar of 2% and 22% for predicting no change", "least_change_taken_as_resolved": "4%"}, "mean coordination number": {"bar": "missed, with an error in a change of 13% (15% among films), against a bar of 10% and 69% for predicting no change", "least_change_taken_as_resolved": "17%"}}}, "known_limit": "In the comparison with measurements, five of nine films with much La or Zr had a calculated κ of 1.6 to 1.8 times the measured one, though two of LaLuO₃ had a third too little. So a rise in κ that comes from adding either may not be real.", "density_g_per_cm3": {"mean": 6.633, "standard_error": 0.062, "cells": 6}, "youngs_modulus_gpa": {"mean": 76.924, "standard_error": 2.87, "cells": 6}, "refractive_index": {"mean": 2.032, "standard_error": 0.01, "cells": 4}, "static_dielectric_constant": {"mean": 22.804, "standard_error": 1.069, "cells": 4}, "tauc_gap_ev": {"mean": 4.876, "standard_error": 0.058, "cells": 4}, "mean_coordination": {"mean": 6.271, "standard_error": 0.045, "cells": 6}, "mean_bond_length_angstrom": {"mean": 2.414, "standard_error": 0.003, "cells": 6}, "formation_energy_ev_per_atom": {"mean": -3.628, "standard_error": 0.006, "cells": 6}, "reuss_lower_bound_on_youngs_modulus_gpa": 71.236, "neighbours": {"Ba": {"O": {"number": 6.286, "median_distance_angstrom": 2.72}}, "Hf": {"O": {"number": 5.615, "median_distance_angstrom": 2.074}}, "La": {"O": {"number": 6.487, "median_distance_angstrom": 2.458}}, "O": {"Ba": {"number": 0.481, "median_distance_angstrom": 2.72}, "Hf": {"number": 0.798, "median_distance_angstrom": 2.074}, "La": {"number": 2.765, "median_distance_angstrom": 2.458}}}, "spectrum": {"note": "Near and below the gap it includes the defect states that so fast a quench leaves.", "photon_energy_ev": [3.9, 4.4, 4.9, 5.4, 5.9, 6.4, 6.9, 7.4, 7.9], "epsilon_2": [0.0, 0.021, 0.083, 0.308, 0.982, 2.165, 3.836, 4.742, 4.528]}, "notes_on_the_results": {"remarks": ["HSE06's highest filled and lowest empty levels at Γ, which may be a defect's, lie 4.69, 4.32, 3.98, 4.43 eV apart in the cells. It puts the six levels on each side of the gap 1.05 eV further apart, on average, than r²SCAN does.", "Tauc's line is fitted to the cells' mean r²SCAN spectrum of independent electrons, raised by that much, where α is 30,000 to 200,000 cm⁻¹. α first reaches 10,000 cm⁻¹ at 4.95 eV and 100,000 cm⁻¹ at 5.85 eV.", "The cells' own indices are 2.040, 2.003, 2.047, 2.038, and those cells' mean density is 6.617 g/cm³."]}, "run_times": ["melt and quench on the learned potential PET-MAD-S 1.6 (with VASP's single points, to correct its pressure), 6 runs (99 to 102 atoms): 7,692 to 18,655 s each on 4 vCPUs (AMD EPYC).", "r²SCAN+rVV10 relaxation in VASP, 6 runs (99 to 102 atoms): 883 to 12,701 s each on 16 vCPUs (AMD EPYC, Intel Xeon).", "r²SCAN response to a field in VASP, 4 runs (99 to 102 atoms): 2,644 to 4,898 s each on 16 vCPUs (AMD EPYC, Intel Xeon).", "r²SCAN+rVV10 force constants in VASP, 4 runs (99 to 102 atoms): 1,084 to 2,257 s each on 16 vCPUs (AMD EPYC).", "r²SCAN+rVV10 elastic constants in VASP, 6 runs (99 to 102 atoms): 2,524 to 5,845 s each on 16 vCPUs (AMD EPYC, Intel Xeon).", "HSE06 levels in VASP, 4 runs (99 to 102 atoms): 401 to 592 s each on 16 vCPUs (AMD EPYC, Intel Xeon).", "r²SCAN optical spectrum in VASP, 4 runs (99 to 102 atoms): 1,202 to 2,177 s each on 16 vCPUs (AMD EPYC, Intel Xeon)."]}